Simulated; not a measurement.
{"formula": "V2CoPt2", "space_group": "C2/m", "property": "electric field gradients and quadrupole couplings", "method": {"name": "r²SCAN", "program": "dft", "known_error": "These runs use the DFT code's usual PAW data, as the ground state did."}, "notes": ["The gradients are for atoms at rest. Vzz is the tensor's principal value of largest size. A coupling is the size of eQVzz/h, for the isotope's tabulated quadrupole moment Q (Stone, IAEA, INDC(NDS)-0833, 2021).", "Spin–orbit coupling is left out, which can move the gradients at and beside Pt. In our tests it moved some heavy elements' by next to nothing, and Bi's in Bi₂Se₃ by over half.", "We haven't compared a gradient at Pt with measurement, so the known error doesn't cover it.", "The gradients are those of the magnetic state, whose order, uneven filling of the orbitals or slight distortion can give a site a gradient or an asymmetry that the structure's symmetry forbids. Where it makes a site's atoms differ, the largest is given. An NQR line leaves out the hyperfine field of that order, which would split it.", "The remaining notes are on the crystal's structure and ground state.", "r²SCAN puts the magnetic metals Cr, Fe and Co too low in energy beside many of their compounds, so one that has been made can seem unstable, most of all where that element is among its competing phases.", "r²SCAN can give a metal moments that are too large, or that the real one lacks, and can choose the wrong order."], "caution": "Some of these results are doubtful; see the notes after them.", "structure": {"cell": {"a": 8.532, "b": 3.799, "c": 5.934, "beta": 134.48}, "sites": [["V", "4i", 0.4121, 0, 0.6225], ["Co", "2a", 0, 0, 0], ["Pt", "4i", 0.2045, 0, 0.7949]], "relaxed_in": "r²SCAN", "starting_structure": "a calculated one from the Alexandria database"}, "values": {"sites": {"V": {"Vzz_1e21_V_per_m2": 0.69, "asymmetry": 0.89, "isotope": "51V", "quadrupole_coupling_size_MHz": 0.873, "highest_NQR_line_MHz": 0.171}, "Co": {"Vzz_1e21_V_per_m2": 5.91, "asymmetry": 0.73, "isotope": "59Co", "quadrupole_coupling_size_MHz": 60.0, "highest_NQR_line_MHz": 12.1}, "Pt": {"Vzz_1e21_V_per_m2": -3.81, "asymmetry": 0.4, "Vzz_axis": "at 66° to its shortest bond (to V)"}}}, "ground_state": {"method": "r²SCAN", "program": "dft", "energy_above_hull_meV_per_atom": 116, "magnetic_order": "antiferromagnetic"}, "notes_on_the_results": {"notes": ["By Löwdin's projections in the DFT code, Pt's d orbitals hold 8.90 electrons, and dxy + dx²−y² − (dxz + dyz)/2 − dz² is −0.01, with z along the axis of Vzz. These counts move charge from anions to cations, so they compare only between sites with like neighbours, and to about 0.03 electron. A positive imbalance makes Vzz more positive, but uneven p orbitals, which aren't counted, often outweigh it.", "The gradient at Pt is what is left of large parts that cancel.", "At V and Co, a coarser mesh of k-points may change the gradient by up to a quarter, or by 0.04 × 10²¹ V/m² where it is small.", "Where the asymmetry is near 1, Vzz's sign and axis say little.", "The remaining notes are on the crystal's structure and ground state.", "In its magnetic order, a distortion strains the crystal by up to 0.3% and shifts atoms by up to 0.02 Å, which is averaged out in the structure that is given."]}, "run_times": {"this_property": ["r²SCAN single point with electric field gradients (10 atoms, 3,220 k-points, spin-polarised): 1.7 min on 60 vCPUs (Intel Xeon).", "r²SCAN single point with electric field gradients on a coarser k-mesh as a check (10 atoms, 1,632 k-points, spin-polarised): 3.0 min on 16 vCPUs (Intel Xeon).", "r²SCAN single point (10 atoms, 672 k-points, spin-polarised): 81 s on 16 vCPUs (AMD EPYC).", "Together these used 2.9 vCPU-hours."]}}